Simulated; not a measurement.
{"formula": "Ni2As2O7", "space_group": "C2/m", "property": "pair of antisites", "of": {"defect": "As and Ni on each other's sites", "charge": 0}, "method": {"name": "r²SCAN+U (U = 2.4 eV on Ni) supercell, relaxed in a fixed cell", "program": "dft", "known_error": "It wasn't checked against measurement; in our tests larger cells changed it by up to 0.52 eV, and may change it by more where the two atoms aren't neighbours or leave their sites."}, "notes": ["Only the neutral defect was calculated, though in a crystal with a gap a charged one may cost less.", "The remaining notes are on the crystal's structure and ground state.", "A real form can lie above another if it is made at high pressure or temperature. DFT can also misrank two forms, as r²SCAN puts rutile above anatase, and hcp Co above bcc.", "In our tests on oxides of divalent Mn or Ni, the gap in r²SCAN with a U was mostly too narrow, by up to 1.8 eV.", "r²SCAN+U can choose the wrong magnetic order, or give one to a crystal that really has none."], "caution": "Some of these results are doubtful; see the notes after them.", "values": {"energy_to_exchange_two_nearby_atoms_eV": null}, "structure": {"cell": {"a": 6.466, "b": 8.506, "c": 4.752, "beta": 101.93}, "sites": [["Ni", "4g", 0, 0.3123, 0], ["As", "4i", 0.2381, 0, 0.4014], ["O", "2c", 0, 0, 0.5], ["O", "4i", 0.402, 0, 0.7286], ["O", "8j", 0.2385, 0.1668, 0.2131]], "relaxed_in": "r²SCAN+U (U = 2.4 eV on Ni)", "starting_structure": "a calculated one from the Materials Project"}, "ground_state": {"method": "r²SCAN+U", "program": "dft", "energy_above_hull_meV_per_atom": 34, "magnetic_order": "antiferromagnetic"}, "notes_on_the_results": {"notes": ["Another defect let the crystal relax to a form that is 3 meV per atom lower, so the crystal is unstable at 0 K.", "Its energy isn't settled. Of the 23 atoms over 5.0 Å away, it moves 1 by more than the 0.5 Å that is allowed. The largest such move is O's 0.54 Å, so the supercell may be too small for it, or the crystal unstable. In a supercell of 88 atoms that repeats every 10.3 Å, the calculation gave 4.44 eV for the exchange of As–Ni (3.39 Å). The swap is set against the supercell relaxed without it, which lies 0.15 eV under the undistorted crystal. A lone swap's energy in this crystal may be very different, so nothing here counts as a value. A learned potential (PET-OMat) finds the crystal itself ready to distort, as DFT does, so DFT started from the undistorted crystal. Other minima weren't looked for, and one may be lower.", "The remaining notes are on the crystal's structure and ground state.", "Another structure of this formula, a measured one (COD 2104873) in space group P1, lies 9 meV per atom below the crystal."]}, "run_times": {"this_property": ["The learned potential PET-OMat, relaxations of a supercell with an antisite pair (88 atoms, 3 defect positions): 91 s on 16 vCPUs (AMD EPYC).", "r²SCAN+U relaxation in a fixed cell, 4 runs (88 atoms, 9 k-points, spin-polarised): from 69 s (7 steps) to 4.9 min (11 steps) on 16 vCPUs, summing to 12 min.", "r²SCAN+U single point, 7 runs (spin-polarised): from 22 s (22 atoms, 108 k-points) to 4.6 min (88 atoms, 3×3×3 k-mesh) on 16 vCPUs, summing to 17 min.", "r²SCAN+U single point (22 atoms, 36 k-points, spin-polarised): 24 s on 4 vCPUs (Intel Xeon).", "Together these used 8.1 vCPU-hours.", "Its runs, timed or not, include those on the perfect crystal."]}}